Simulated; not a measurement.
{"formula": "Tl2AsHS4", "space_group": "P1", "property": "relaxed structure and formation energy", "method": {"name": "r²SCAN+rVV10", "program": "our DFT code"}, "notes": ["The values with spin–orbit coupling rest on a further run, with no atom moved. All the others leave it out. In our tests on six compounds, our DFT code and VASP differed by 0.01 eV per atom on average in the coupling's effect on the formation energy.", "The hull is built from a list of measured and predicted phases of these elements, in the same method. Most of those were relaxed by a learned potential and then loosely by DFT, which in a few left the potential's cell as it was.", "Without spin–orbit coupling, which lowers free atoms of Tl, Pb, Bi and Po, the cohesive energy is too high.", "A label such as Tl1 counts that element's sites, in the structure's order.", "Our list of phases has no other structure of this formula, so none was compared.", "The gap in r²SCAN+rVV10 is typically 20 to 30% too narrow, by our tests.", "With spin–orbit coupling a gap in r²SCAN+rVV10 is usually too narrow, so it needn't be nearer the real one than the gap without."], "structure": {"cell": {"a": 6.226, "b": 6.361, "c": 6.361, "alpha": 103.77, "beta": 117.14, "gamma": 107.57}, "sites": [["Tl", "1a", 0, 0, 0], ["Tl", "1a", 0.5189, 0.189, 0.6918], ["As", "1a", 0.9898, 0.4752, 0.5166], ["H", "1a", 0.6056, 0.6307, 0.2898], ["S", "1a", 0.0953, 0.5349, 0.9073], ["S", "1a", 0.3485, 0.5533, 0.5115], ["S", "1a", 0.6357, 0.1223, 0.226], ["S", "1a", 0.8788, 0.7614, 0.4046]], "relaxed_in": "r²SCAN+rVV10", "before_relaxation": {"source": "a calculated one from the Alexandria database", "space_group": "P1", "cell": {"a": 6.345, "b": 6.407, "c": 6.55, "alpha": 103.47, "beta": 115.18, "gamma": 107.69}, "sites": [["Tl", "1a", 0, 0, 0], ["Tl", "1a", 0.5005, 0.1776, 0.6906], ["As", "1a", 0.9611, 0.4522, 0.5022], ["H", "1a", 0.6054, 0.6331, 0.3211], ["S", "1a", 0.0591, 0.5085, 0.8791], ["S", "1a", 0.3084, 0.5192, 0.4838], ["S", "1a", 0.6191, 0.1084, 0.2262], ["S", "1a", 0.8648, 0.7492, 0.4054]]}}, "values": {"formation_energy_eV_per_atom": -0.258, "energy_above_hull_meV_per_atom": 44, "cohesive_energy_eV_per_atom": 3.06, "band_gap_eV": 1.92, "gap_is_direct": false, "least_direct_gap_eV": 2.06, "density_g_per_cm3": 5.31, "volume_Å3_per_atom": 23.95, "magnetic_order": "none", "formation_energy_with_spin_orbit_eV_per_atom": -0.219, "band_gap_with_spin_orbit_eV": 1.75, "least_direct_gap_with_spin_orbit_eV": 1.97, "dimensions_of_bonding": 3, "is_polar": true, "nearest_neighbours_Å": {"H–S": 1.36, "As–S": 2.15, "Tl–S": 2.98}, "neighbours": {"Tl1": "8 S at 3.16 to 3.53 Å and 2 Tl at 3.49 and 3.66 Å", "Tl2": "6 S at 2.98 to 3.59 Å and 2 Tl at 3.49 and 3.66 Å [1 more S at 4.10 Å]", "As": "4 S (2 at 2.15, 1 at 2.16 and 1 at 2.29 Å) [AsS₄ tetrahedron, angles 101 to 117°]", "H": "1 S at 1.36 Å, facing 1 S at 2.59 Å (S–H···S 129°)", "S1 and S2": "1 As at 2.15 to 2.16 Å and 3 Tl at 2.98 to 3.51 Å", "S3": "1 As at 2.15 Å and 4 Tl at 3.28 to 3.37 Å", "S4": "1 H at 1.36 Å, 1 As at 2.29 Å and 3 Tl (1 at 3.33, 1 at 3.34 and 1 at 3.53 Å)"}, "shortest_distances_of_other_pairs_Å": {"Tl–As": 3.72}, "lowest_mixture_of_other_formulas": [{"formula": "Tl3AsS4", "space_group": "Pnma", "share_of_atoms": 0.5, "formation_energy_eV_per_atom": -0.375, "structure_is_from": "the Materials Project"}, {"formula": "TlAsS2", "space_group": "P2_1/c", "share_of_atoms": 0.25, "formation_energy_eV_per_atom": -0.327, "structure_is_from": "the Materials Project"}, {"formula": "H2S", "space_group": "Pbcm", "share_of_atoms": 0.188, "formation_energy_eV_per_atom": -0.175, "structure_is_from": "the Materials Project"}, {"formula": "S", "share_of_atoms": 0.062}], "energy_above_that_mixture_meV_per_atom": 44}, "notes_on_the_results": {"notes": ["DFT reaches this structure both by itself and after a learned potential has taken the relaxation's first steps. No distortion of lower symmetry was looked for, except any that an order of spins or orbitals brings, so the crystal may be unstable against one.", "Through its 8 S, Tl1 shares faces with 2 Tl, edges with 2 Tl and 2 As, and corners with 10 Tl and 4 As. Through its 6 S, Tl2 shares faces with 2 Tl, edges with 2 Tl and 2 As, and corners with 6 Tl (Tl–S–Tl 144 to 149°) and 2 As. Through its 4 S, As shares edges with 4 Tl, and corners with 6 Tl.", "The formation energy is relative to hcp Tl, grey As, H₂ molecules and orthorhombic S₈.", "No moments survive from a start with parallel spins.", "The band gap is indirect, from a point near k = (−0.38, 0.43, 0.38) to a point near k = (0.31, 0.14, −0.7). The least direct gap lies at a point near k = (−0.43, 0.43, 0.38). Here k is in the reciprocal axes of the conventional cell."], "on_the_method": {"known_error": "On compounds with a large volume per atom in our tests, it missed measured formation enthalpies by 0.06 eV per atom and volumes by 1.7% on average. Its competing phases and elements may have used any of our builds. Put on one zero, their energies agreed within 0.13 meV per atom in nine of ten, but about one magnetic run in fifty ended in another state."}}, "run_times": {"relaxation_and_ground_state": ["The learned potential PET-MAD, first guess at the structure, which DFT may not use (8 atoms): 9 s on 4 vCPUs (Intel Xeon).", "Our DFT code, r²SCAN+rVV10 single point, 2 runs (8 atoms, 4×4×4 k-mesh, spin-polarised): 9 to 10 s each on 16 vCPUs (Intel Xeon).", "Our DFT code, r²SCAN+rVV10 single point (8 atoms, 36 k-points): 13 s on 4 vCPUs (Intel Xeon).", "Our DFT code, r²SCAN+rVV10 relaxation, 5 runs (8 atoms): from 7 s (4×4×4 k-mesh, 2 steps) to 28 s (4×4×4 k-mesh, 16 steps) on 16 vCPUs, summing to 70 s.", "Our DFT code, r²SCAN+rVV10 relaxation (8 atoms, 3×3×3 k-mesh, 8 steps): 34 s on 4 vCPUs (Intel Xeon).", "Our DFT code, r²SCAN+rVV10 single point with band energies (8 atoms, 4×4×4 k-mesh, bands at 230 k-points): 13 s on 16 vCPUs (Intel Xeon).", "Our DFT code, r²SCAN+rVV10 single point with band energies (8 atoms, 4×4×4 k-mesh, bands at 46 k-points): 28 s on 4 vCPUs (Intel Xeon).", "Our DFT code, r²SCAN+rVV10+SOC single point with band energies, 2 runs (8 atoms, 36 k-points): 10 s (with a search for the band edges over many further k-points) and 12 s (bands at 17 k-points) on 16 vCPUs (Intel Xeon).", "Together these used 39 vCPU-minutes."]}}